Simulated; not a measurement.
{"material": "amorphous La₅₃Te₄₇ oxide", "nominal_atomic_percent": {"La": 19.38, "O": 63.44, "Te": 17.18}, "how_its_cells_were_made": "The learned potential PET-MAD-S 1.6 cooled 6 melts of about 101 atoms (starting temperature 3400 to 3800 K) at 75 to 250 K/ps, with its pressure corrected to DFT's, to 45% of their starting temperature, and then to 300 K in a few ps. VASP, in r²SCAN+rVV10 without spin, then relaxed each glass's atoms and volume at 0 K. Springs kept the hot anions from pairing. So fast a quench leaves more disorder than a real glass has, and the composition may really crystallise or unmix.", "cell": "Number 6 of 6. One cell's values scatter about the glass's.", "atoms_in_the_cell": {"La": 20, "O": 64, "Te": 17}, "structure": {"method": "A learned potential's quench, last relaxed in r²SCAN+rVV10 by our DFT code.", "cubic_cell_side_angstrom": 11.86, "positions_angstrom": {"La": [[6.58, 4.3, 6.84], [5.02, 10.68, 3.05], [0.71, 3.94, 3.97], [11.61, 3.17, 7.52], [2.11, 10.85, 6.4], [10.32, 1.45, 1.22], [7.69, 3.45, 2.27], [7.28, 11.6, 11.46], [6.35, 0.3, 7.48], [8.43, 2.97, 9.72], [1.49, 11.26, 1.71], [4.12, 2.41, 9.32], [0.66, 6.05, 9.65], [2.98, 7.83, 1.05], [9.63, 5.96, 4.75], [4.41, 4.85, 3.48], [4.07, 10.36, 10.33], [0.62, 8.21, 3.91], [10.58, 9.33, 0.52], [7.07, 7.29, 2.22]], "O": [[6.61, 5.35, 3.15], [10.96, 6.93, 7.59], [7.51, 1.16, 5.68], [11.53, 8.01, 10.57], [0.99, 11.01, 4.15], [5.19, 2.93, 5.2], [1.5, 4.83, 7.85], [10.0, 11.61, 11.12], [4.1, 4.19, 10.95], [8.41, 6.1, 6.81], [5.26, 6.79, 10.33], [10.43, 8.49, 5.26], [11.56, 10.89, 6.59], [0.69, 1.41, 5.86], [4.98, 8.15, 3.11], [9.08, 1.92, 3.18], [1.01, 8.63, 6.52], [2.45, 4.07, 2.2], [8.1, 3.82, 4.83], [10.33, 4.81, 8.94], [2.27, 10.57, 8.73], [7.71, 6.98, 11.79], [5.67, 0.38, 1.28], [9.69, 8.51, 2.62], [8.52, 9.44, 10.92], [11.76, 4.44, 11.11], [0.87, 10.39, 11.22], [8.06, 1.76, 0.13], [2.91, 0.61, 10.81], [9.25, 3.97, 0.15], [5.5, 0.24, 9.93], [5.57, 9.49, 5.4], [7.34, 9.95, 2.61], [2.6, 4.3, 5.41], [9.27, 5.4, 2.34], [2.78, 6.91, 3.62], [3.74, 1.27, 7.17], [8.17, 0.36, 9.15], [10.9, 4.04, 5.53], [7.87, 7.99, 4.49], [10.57, 1.6, 9.18], [0.65, 1.38, 0.16], [4.86, 6.13, 1.11], [3.53, 10.08, 1.1], [11.73, 6.11, 3.85], [5.34, 9.81, 8.13], [10.93, 11.18, 1.81], [5.31, 2.98, 2.16], [1.56, 2.49, 9.38], [0.95, 8.83, 1.74], [11.68, 4.08, 1.65], [3.35, 0.9, 2.51], [4.89, 5.77, 5.67], [1.79, 5.91, 0.17], [4.23, 4.31, 7.82], [2.38, 8.23, 10.25], [4.58, 0.12, 5.02], [8.92, 2.94, 7.28], [0.19, 1.58, 3.18], [7.81, 10.08, 6.96], [6.32, 2.55, 8.48], [5.93, 9.25, 11.48], [7.65, 5.08, 9.07], [2.98, 9.56, 4.33]], "Te": [[4.35, 1.72, 1.17], [11.5, 0.41, 4.6], [8.73, 9.55, 3.89], [9.01, 2.26, 5.42], [3.12, 5.45, 6.83], [6.45, 8.83, 6.93], [1.56, 4.06, 0.46], [9.96, 11.67, 9.25], [5.55, 5.3, 11.4], [7.13, 8.19, 10.47], [1.12, 0.88, 10.26], [3.75, 1.78, 5.31], [10.4, 5.3, 0.75], [0.94, 9.31, 9.68], [11.03, 8.96, 7.01], [3.98, 7.99, 4.73], [9.16, 6.26, 8.52]]}}, "density": {"method": "The volume that VASP's r²SCAN+rVV10 gave after the learned potential's quench.", "known_error": "It was 4% from the measured density (root mean square) in 45 oxide glasses and dense films.", "g_per_cm3": 5.94}, "thermal_conductivity": {"method": "Calculated by the harmonic theory of Allen and Feldman, in r²SCAN+rVV10 without spin, by our plane-wave PAW DFT code. That relaxed the cell's atoms again at its volume, to 0.003 eV/Å, and found its force constants by perturbation theory, at 500 eV and Γ. They were interpolated to 4×4×4 wavevectors, with the long-ranged forces of the Born charges. A mode's diffusivity sums its couplings to the others by the heat flux, and we gave that sum's delta function a Gaussian's standard deviation of 0.78 meV, which is four spacings of the lower half of the modes. The modes have Bose–Einstein statistics, and the structure is frozen at every temperature. Anharmonicity, the long free paths of sound waves, any electrons' heat and a film's interfaces are left out.", "known_error": "It usually reads low, and it failed its check on films. For about 55 bulk oxide glasses at room temperature, it gave a median 0.8 of the measured value, and 0.65 to 1.1 for eight in ten. About a quarter of those were measured as diffusivities, which we multiplied by our own heat capacities. For 19 oxide and nitride films the median was 0.8 too, but that range was 0.5 to 1.6, and it predicted the changes between one laboratory's films no better than assuming none. In–Zn and In–Ga–Zn oxides read 0.45 to 0.75, and no oxide of Hf or Zr could be checked. Other temperatures are nearly unchecked, and the cold values can be much lower still, as Si₃N₄'s was at 100 K.", "at_300_k_w_per_m_k": 0.577, "along_x_y_and_z_at_300_k_w_per_m_k": [0.592, 0.568, 0.571], "by_temperature_w_per_m_k": {"100 K": 0.352, "150 K": 0.446, "200 K": 0.508, "250 K": 0.549, "300 K": 0.577, "400 K": 0.611, "500 K": 0.629, "600 K": 0.64}}, "dielectric_response": {"method": "Perturbation theory in r²SCAN+rVV10 by our DFT code, on a shifted 2×2×2 mesh, with the ions' part from the harmonic modes at Γ. One soft mode can dominate that part in a cell.", "known_error": "These weren't themselves checked against measurements. In 356 oxide cells both constants were a median 2% above those of a method in VASP, whose static constant erred by about 25% against measured oxides. That one was 1.6 to 1.8 times too high for five of nine films with much La or Zr, and only 0.4 to 0.6 of the four highest measured constants, those of Nb₂O₅, SrTa₂O₆, LaLuO₃ and a bismuth borate.", "electronic_dielectric_constant": 4.29, "static_dielectric_constant": 22.8, "mean_born_charges_e": {"La": 4.24, "O": -2.29, "Te": 3.63}}, "notes_on_the_results": {"remarks": ["1 of the 6 melts showed Bragg peaks at first, and ended amorphous only when cooled again, faster."]}, "run_times": ["r²SCAN+rVV10 relaxation, perturbation theory with a field and Allen–Feldman sums in our DFT code (101 atoms): 870 s on 16 vCPUs (AMD EPYC)."]}